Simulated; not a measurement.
{"material": "amorphous SiO₂/largely crystalline HfO₂ with an oxide layer of 75% Mo and 25% Pa", "family": "dipole layers between amorphous silica and largely crystalline hafnia", "design": {"dopant": "Pa", "codopant": "Mo", "share": 75}, "added_cations_1e14_per_cm2": {"Mo": 5.44, "Pa": 1.81}, "method": "Learned potentials made this structure. NEP89 quenched the two films, and PET-MAD relaxed them, and then, with every mass set to 25 u, melted the middle of the stack at 5000 K, held it at 3200 K for 4.5 ps, cooled it to 1400 K in 9 ps and then to 100 K, and relaxed it. r²SCAN at 500 eV (PAW, Γ point, dipole correction) then relaxed it for up to 12 steps, towards 0.12 eV/Å. Atoms tagged 0 stayed where the potentials put them, and those tagged 2 moved as one body. The undoped stacks' and crystalline oxides' values were calculated beforehand in the DFT code, with the same PAW files. A threshold shift is the vacuum step of a blank, which is the same stack with a layer of HfO₂, less this stack's.", "check_against_measurements": "This method missed its check: for six elements, differences between mean shifts were 0.32 V off, where 0.25 was allowed and predicting no change gives 0.44. That supports a large change's direction, and not its size. The other quantities are unchecked. No measured shift was compared for Mo. No measured shift was compared for Pa.", "limits": "There is no silicon channel, gate metal or fixed charge, and the layer was put at the interface by hand. The potentials have no explicit long-range electrostatics. PET-MAD's energies favour large dipoles more than r²SCAN's do, so it probably exaggerates differences between layers. The slab's free faces can set its gap. The melt's height is fixed by an assumed volume for each oxide, which the added thickness mostly repeats.", "note": "This is one small glass. Its step scatters from glass to glass by 0.6 to 1.2 V, depending on the layer, so only the mean of many is a prediction. A state's shares are as the DFT code divides it among the atoms, and another division would give other shares.", "zero_of_the_shifts": "The blank only adds HfO₂ to HfO₂, which should shift nothing, yet its vacuum step lies 0.26 ± 0.05 V from that of the stack with no layer, for an unknown cause. So the zero of these shifts is unsure by about that much, and those from the blank were mostly more negative than the measured ones. This layer's mean shift is negative from the blank and positive from the stack with no layer, so the calculation doesn't show which way it moves a threshold.", "threshold_shift_of_all_cells_V": {"mean": -0.238, "standard_error": 0.08, "cells": 124, "mean_from_the_stack_with_no_layer": 0.026}, "r2SCAN": {"vacuum_step_hafnia_less_silica_eV": -0.864, "slab_gap_eV": 2.279, "highest_filled_state_shares": {"O": 0.95, "Si": 0.0, "Hf": 0.03, "Mo": 0.02, "Pa": 0.0}, "lowest_empty_state_shares": {"O": 0.38, "Si": 0.01, "Hf": 0.01, "Mo": 0.59, "Pa": 0.01}, "threshold_shift_V": -0.426, "largest_force_left_eV_per_angstrom": 1.228, "dopants": {"Mo": {"effective_coordination_number": 3.93, "oxygen_bond_angstrom": 1.788, "share_of_its_oxygens_on_Si": 0.25, "share_of_its_oxygens_on_Hf": 0.25}, "Pa": {"effective_coordination_number": 6.68, "oxygen_bond_angstrom": 2.23, "share_of_its_oxygens_on_Si": 0.0, "share_of_its_oxygens_on_Hf": 0.77}}, "Si_O_Si_bridges": 45, "oxygens_on_one_Si": 6, "O_O_bonds": 0}, "structure_from_the_learned_potentials": {"cell_angstrom": [10.5, 10.5, 31.0], "elements": "O Si O Si O O O Si Si Si Si O O O O O O O Si O O O O O O O O Si Si O O O Si Si Si Si O O O O O Si O Si Si O O Si O O O Si Si Si O O Si O O O O O O O O O O Si Si O O Si O O O Hf Hf O O O O Hf Hf O O Hf O O O Hf Hf O Hf O O O O O O Hf Hf Hf O Hf Hf O O O O O O O O O Hf Hf Hf O O O O Hf Hf O O O Hf O O Hf O Hf Hf O Hf O O O O Hf O O O O O O Mo O O Mo O Pa O O O O O O O Mo O Mo Pa O O O O O O O O O O Mo Mo", "tags": "0001110010001000011100110010001011000011000011100001111111001111101111101221112211222212211111211122221112111111111222212222221111212121221222221111111111111111111111111111111", "positions_angstrom": [[5.39, 8.342, 6.0], [2.246, 3.444, 6.084], [2.34, 6.485, 8.068], [3.556, 9.001, 11.033], [9.127, 5.161, 10.88], [6.49, 9.211, 13.017], [1.194, 2.421, 5.367], [0.856, 8.887, 6.583], [7.833, 4.396, 10.26], [4.861, 2.137, 6.699], [2.404, 6.354, 6.439], [0.125, 1.775, 7.692], [9.58, 9.585, 10.568], [1.341, 10.381, 6.145], [5.27, 7.155, 8.316], [6.27, 3.005, 6.711], [5.158, 4.375, 8.559], [2.513, 2.422, 12.15], [2.005, 1.156, 11.254], [5.499, 6.77, 12.712], [3.773, 2.955, 5.792], [7.704, 4.504, 8.595], [8.856, 10.388, 12.981], [3.252, 3.755, 10.066], [3.962, 6.274, 6.071], [1.108, 8.76, 8.18], [2.495, 8.076, 10.245], [6.443, 4.4, 7.564], [5.823, 9.786, 6.614], [7.312, 9.922, 6.025], [7.253, 0.326, 10.265], [1.628, 7.661, 5.844], [5.619, 5.173, 12.447], [6.839, 1.718, 10.952], [0.986, 2.712, 8.672], [5.941, 8.342, 9.172], [6.418, 5.698, 6.572], [5.719, 9.681, 8.243], [3.191, 0.081, 10.937], [3.321, 8.628, 12.615], [4.353, 1.982, 8.25], [0.433, 1.247, 6.188], [5.031, 0.62, 6.141], [8.786, 10.09, 6.578], [10.08, 9.873, 12.077], [5.032, 8.628, 10.498], [1.9, 6.438, 13.903], [1.553, 7.498, 9.082], [9.752, 8.802, 6.315], [9.444, 0.815, 5.726], [1.853, 4.984, 5.749], [2.794, 3.933, 11.609], [0.189, 5.111, 10.406], [6.119, 7.837, 13.752], [0.806, 0.429, 12.068], [1.029, 2.368, 20.13], [7.287, 0.096, 13.344], [5.446, 2.387, 10.493], [0.121, 3.906, 9.319], [8.699, 10.322, 8.193], [7.514, 8.308, 9.537], [6.518, 4.955, 11.099], [7.006, 0.436, 14.874], [0.418, 6.591, 9.781], [1.482, 1.708, 9.836], [2.088, 3.343, 7.683], [1.39, 4.79, 11.495], [8.286, 9.764, 9.63], [4.544, 3.121, 9.364], [7.983, 2.819, 10.635], [6.702, 1.357, 12.516], [5.295, 6.881, 6.714], [6.052, 7.655, 21.943], [7.777, 0.582, 25.629], [7.448, 9.332, 23.816], [4.72, 5.888, 21.5], [7.421, 0.591, 20.325], [0.803, 7.57, 21.972], [10.217, 0.586, 25.578], [4.92, 9.338, 23.62], [8.511, 7.616, 18.207], [2.121, 4.194, 20.244], [1.086, 4.081, 24.105], [2.526, 4.08, 25.631], [4.967, 7.586, 25.578], [8.922, 5.832, 25.205], [8.774, 4.084, 21.786], [7.776, 4.081, 25.633], [2.199, 2.331, 23.817], [9.991, 2.308, 21.501], [7.306, 7.633, 19.994], [0.946, 0.441, 17.98], [7.298, 3.98, 20.191], [6.058, 0.554, 21.986], [2.526, 0.58, 25.631], [9.19, 10.265, 16.096], [6.254, 5.904, 20.153], [0.776, 0.523, 21.957], [7.449, 2.333, 23.817], [3.671, 5.831, 25.206], [3.672, 9.33, 25.204], [6.336, 4.083, 24.106], [3.317, 6.061, 16.475], [9.863, 5.74, 21.478], [10.005, 9.389, 21.564], [2.198, 9.332, 23.816], [3.57, 0.698, 21.404], [0.566, 7.704, 17.817], [8.745, 5.335, 19.568], [0.833, 4.184, 21.908], [0.789, 9.219, 19.971], [8.78, 0.597, 21.832], [0.198, 8.463, 12.639], [7.982, 0.507, 18.174], [4.684, 2.409, 21.507], [1.085, 0.582, 24.105], [8.922, 2.332, 25.206], [10.217, 4.087, 25.575], [10.171, 2.339, 23.621], [3.532, 4.142, 21.791], [7.777, 7.581, 25.63], [1.086, 7.582, 24.103], [8.922, 9.331, 25.205], [2.526, 7.58, 25.629], [10.17, 9.341, 23.619], [10.17, 5.84, 23.619], [4.754, 9.327, 21.475], [6.021, 2.102, 19.983], [1.878, 3.521, 15.253], [2.122, 7.585, 20.393], [2.199, 5.83, 23.816], [9.851, 6.118, 18.044], [6.336, 7.582, 24.105], [3.358, 9.143, 19.906], [6.335, 0.581, 24.104], [6.08, 4.021, 21.893], [7.449, 5.831, 23.819], [10.217, 7.587, 25.575], [3.534, 7.592, 21.849], [3.671, 2.331, 25.207], [4.921, 2.337, 23.622], [4.966, 4.086, 25.578], [4.967, 0.583, 25.577], [4.92, 5.84, 23.621], [1.65, 3.999, 18.135], [0.44, 5.514, 16.381], [7.898, 1.067, 16.425], [1.711, 8.891, 15.046], [6.122, 3.933, 18.411], [4.943, 2.608, 18.0], [8.245, 5.372, 16.438], [2.336, 0.631, 19.576], [7.533, 7.147, 14.302], [6.128, 1.75, 16.888], [4.093, 4.596, 12.367], [8.72, 2.524, 16.175], [3.644, 2.91, 19.665], [5.134, 8.022, 15.023], [9.369, 4.994, 13.94], [1.999, 4.632, 16.508], [3.407, 8.825, 17.241], [4.366, 7.564, 16.69], [9.966, 9.462, 17.993], [8.759, 7.458, 21.401], [6.462, 4.624, 13.787], [0.676, 5.938, 19.84], [6.184, 9.341, 19.998], [4.045, 0.94, 18.293], [3.885, 3.48, 16.948], [3.278, 5.932, 19.939], [5.613, 7.353, 17.842], [8.577, 2.334, 20.0], [8.74, 9.484, 19.944], [1.783, 8.088, 13.565], [7.949, 5.393, 14.718]]}, "structure_after_r2SCAN": {"cell_angstrom": [10.5, 10.5, 31.0], "elements": "O Si O Si O O O Si Si Si Si O O O O O O O Si O O O O O O O O Si Si O O O Si Si Si Si O O O O O Si O Si Si O O Si O O O Si Si Si O O Si O O O O O O O O O O Si Si O O Si O O O Hf Hf O O O O Hf Hf O O Hf O O O Hf Hf O Hf O O O O O O Hf Hf Hf O Hf Hf O O O O O O O O O Hf Hf Hf O O O O Hf Hf O O O Hf O O Hf O Hf Hf O Hf O O O O Hf O O O O O O Mo O O Mo O Pa O O O O O O O Mo O Mo Pa O O O O O O O O O O Mo Mo", "tags": "0001110010001000011100110010001011000011000011100001111111001111101111101221112211222212211111211122221112111111111222212222221111212121221222221111111111111111111111111111111", "positions_angstrom": [[5.39, 8.342, 6.0], [2.246, 3.444, 6.084], [2.34, 6.485, 8.068], [3.57, 9.024, 11.006], [9.135, 5.148, 10.879], [6.673, 9.14, 12.939], [1.194, 2.421, 5.367], [0.856, 8.887, 6.583], [7.831, 4.396, 10.266], [4.861, 2.137, 6.699], [2.404, 6.354, 6.439], [0.125, 1.775, 7.692], [9.559, 9.579, 10.614], [1.341, 10.381, 6.145], [5.27, 7.155, 8.316], [6.27, 3.005, 6.711], [5.158, 4.375, 8.559], [2.529, 2.423, 12.14], [2.027, 1.164, 11.242], [5.504, 6.759, 12.702], [3.773, 2.955, 5.792], [7.704, 4.504, 8.595], [8.911, 10.475, 13.024], [3.254, 3.756, 10.065], [3.962, 6.274, 6.071], [1.108, 8.76, 8.18], [2.499, 8.099, 10.229], [6.443, 4.4, 7.564], [5.823, 9.786, 6.614], [7.312, 9.922, 6.025], [7.248, 0.334, 10.236], [1.628, 7.661, 5.844], [5.662, 5.153, 12.481], [6.839, 1.718, 10.94], [0.986, 2.712, 8.672], [5.941, 8.342, 9.172], [6.418, 5.698, 6.572], [5.719, 9.681, 8.243], [3.219, 0.105, 10.892], [3.362, 8.672, 12.583], [4.353, 1.982, 8.25], [0.433, 1.247, 6.188], [5.031, 0.62, 6.141], [8.786, 10.09, 6.578], [10.102, 9.878, 12.113], [5.044, 8.631, 10.494], [2.05, 6.424, 13.828], [1.553, 7.498, 9.082], [9.752, 8.802, 6.315], [9.444, 0.815, 5.726], [1.853, 4.984, 5.749], [2.819, 3.94, 11.618], [0.197, 5.105, 10.416], [6.225, 7.796, 13.708], [0.838, 0.418, 12.047], [0.823, 3.085, 20.009], [7.311, 0.08, 13.327], [5.448, 2.388, 10.488], [0.121, 3.906, 9.319], [8.699, 10.322, 8.193], [7.518, 8.309, 9.52], [6.52, 4.955, 11.089], [6.933, 0.419, 14.856], [0.431, 6.589, 9.793], [1.49, 1.712, 9.827], [2.088, 3.343, 7.683], [1.405, 4.782, 11.489], [8.291, 9.763, 9.638], [4.546, 3.122, 9.366], [7.985, 2.818, 10.638], [6.695, 1.319, 12.493], [5.295, 6.881, 6.714], [6.053, 8.318, 21.778], [7.768, 1.242, 25.477], [7.44, 9.992, 23.664], [4.685, 6.533, 21.359], [7.336, 1.235, 20.183], [0.786, 8.248, 21.834], [10.209, 1.247, 25.426], [4.911, 9.998, 23.467], [8.613, 8.252, 18.08], [2.07, 4.836, 20.155], [1.078, 4.742, 23.952], [2.517, 4.741, 25.479], [4.958, 8.247, 25.426], [8.914, 6.492, 25.052], [8.734, 4.747, 21.639], [7.768, 4.742, 25.481], [2.191, 2.992, 23.664], [9.835, 3.007, 21.376], [7.256, 8.291, 19.826], [0.804, 1.075, 17.995], [7.206, 4.676, 19.916], [6.061, 1.213, 21.834], [2.518, 1.241, 25.478], [9.313, 11.041, 15.884], [6.221, 6.563, 20.006], [0.791, 1.143, 21.711], [7.44, 2.993, 23.665], [3.662, 6.491, 25.053], [3.663, 9.99, 25.052], [6.328, 4.744, 23.954], [3.445, 6.45, 16.424], [9.818, 6.392, 21.357], [9.929, 10.018, 21.418], [2.19, 9.992, 23.664], [3.536, 1.31, 21.408], [0.6, 8.373, 17.67], [8.732, 5.953, 19.397], [0.804, 4.887, 21.79], [0.692, 9.835, 19.812], [8.745, 1.246, 21.684], [0.22, 8.496, 12.732], [7.932, 1.176, 17.889], [4.631, 3.045, 21.367], [1.077, 1.242, 23.953], [8.914, 2.993, 25.054], [10.209, 4.747, 25.423], [10.163, 2.999, 23.468], [3.517, 4.819, 21.667], [7.769, 8.242, 25.478], [1.078, 8.242, 23.95], [8.913, 9.992, 25.053], [2.518, 8.241, 25.476], [10.162, 10.001, 23.467], [10.161, 6.501, 23.467], [4.706, 9.981, 21.344], [5.801, 2.564, 19.726], [1.752, 3.955, 15.244], [2.091, 8.235, 20.257], [2.19, 6.491, 23.664], [9.969, 6.715, 17.928], [6.327, 8.242, 23.952], [3.246, 9.857, 19.841], [6.327, 1.242, 23.952], [6.059, 4.616, 21.661], [7.44, 6.491, 23.666], [10.209, 8.247, 25.423], [3.521, 8.232, 21.698], [3.663, 2.991, 25.054], [4.913, 2.998, 23.47], [4.958, 4.746, 25.425], [4.959, 1.244, 25.424], [4.911, 6.501, 23.469], [1.476, 4.726, 18.066], [0.558, 6.217, 16.199], [7.828, 1.55, 16.122], [1.931, 8.813, 15.066], [6.01, 4.419, 18.272], [4.883, 2.958, 17.824], [8.419, 5.673, 16.513], [2.156, 1.31, 19.696], [7.537, 7.011, 14.311], [5.959, 2.216, 16.589], [4.127, 4.578, 12.364], [8.249, 3.145, 15.521], [3.371, 3.346, 19.689], [5.233, 8.218, 14.925], [9.484, 5.096, 14.012], [2.0, 5.152, 16.406], [3.646, 9.229, 17.175], [4.54, 7.92, 16.646], [9.936, 10.062, 17.877], [8.739, 8.143, 21.214], [6.515, 4.595, 13.772], [0.634, 6.634, 19.732], [6.119, 9.976, 19.826], [3.892, 1.48, 18.229], [3.729, 3.905, 16.925], [3.234, 6.57, 19.802], [5.858, 7.775, 17.742], [8.403, 2.98, 19.858], [8.667, 10.187, 19.75], [1.87, 8.084, 13.556], [8.036, 5.277, 14.823]]}, "run_times": ["melt and quench of 2 cells with the learned potential PET-MAD, 64 runs (175 atoms): 2,319 to 5,600 s each on 4 vCPUs (AMD EPYC, Intel Xeon).", "r²SCAN relaxation, 127 runs (175 atoms): 278 to 2,631 s each on 16 vCPUs (AMD EPYC, Intel Xeon).", "HSE06 single point, 4 runs (175 atoms): 526 to 1,227 s each on 16 vCPUs (AMD EPYC, Intel Xeon)."]}